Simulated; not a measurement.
{"formula": "LuTaO4", "space_group": "P2/c", "property": "point defect", "of": {"defect": "O vacancy", "site": ["O", "4g", 0.2669, 0.4328, -0.001]}, "method": {"name": "HSE06 supercell at one k-point, with the atoms held where r²SCAN left them after a search in PBEsol, and corrected for its size", "program": "VASP 6.6.1, with our DFT code for the band gap and the permittivities, and pydefect 0.10.1 for the correction", "known_error": "Seven anion vacancies' levels were 0.5 eV from measured ones on average."}, "notes": ["Charges from +2 to −2 were calculated, in a supercell of 96 atoms whose images lie 10.9 Å apart. There, at one mean-value k-point, away from Γ, VASP relaxed eleven defect structures with PBEsol, and then, with r²SCAN, the best at each charge that the defect held. A relaxation stops, often at its first step in the second functional, once it is predicted to gain under 4 meV more in the first or 8 meV in the second, and that gain is counted. One that runs out of steps may have up to 50 meV left. The size correction (after Kumagai and Oba) uses a static permittivity of 14 to 26 by axis. Of two sites it is on the one that is lowest at a charge of +2, by 0.35 eV in PBEsol. Its other charges were started only there, and on another site its levels may differ.", "The remaining notes are on the crystal's structure and ground state.", "In a wide-gap oxide of Ti, V, Nb, Ta, Mo or W, the gap in r²SCAN is typically 0 to 15% below the measured edge of absorption, by our tests.", "With spin–orbit coupling a gap in r²SCAN is usually too narrow, so it needn't be nearer the real one than the gap without."], "caution": "Some of these results are doubtful; see the notes after them.", "values": {"host_band_gap_eV": 5.75, "stable_charges": [2, 0, -1, -2], "further_charges_may_be_stable": true, "transition_levels": [{"charges": "+2/0", "above_valence_band_eV": 3.83, "below_conduction_band_eV": 1.93}, {"charges": "0/-1", "above_valence_band_eV": 5.03, "below_conduction_band_eV": 0.73}, {"charges": "-1/-2", "above_valence_band_eV": 5.29, "below_conduction_band_eV": 0.46}]}, "structure": {"cell": {"a": 5.054, "b": 5.426, "c": 5.232, "beta": 96.04}, "sites": [["Lu", "2e", 0, 0.231, 0.25], ["Ta", "2f", 0.5, 0.6968, 0.25], ["O", "4g", 0.2476, 0.0832, 0.595], ["O", "4g", 0.2669, 0.4328, -0.001]], "relaxed_in": "r²SCAN", "starting_structure": "a calculated one from the Materials Project"}, "ground_state": {"method": "r²SCAN", "program": "our DFT code", "energy_above_hull_meV_per_atom": 0, "magnetic_order": "none"}, "notes_on_the_results": {"notes": ["VASP then ran HSE06 on five of the defect's structures and on the perfect cell, with the atoms held. Those are the states that were stable in r²SCAN or might become so, and the hybrid hasn't tested any other charge. The valence-band top is the perfect cell's highest level, moved by r²SCAN's step from its k-point to the true top, and the gap of 5.8 eV is HSE06's by our DFT code. These values leave out spin–orbit coupling, which narrows the ground state's gap by 0.10 eV.", "As the Fermi level rises through the gap, the defect's charge goes from +2 to 0, then −1, then −2. (+2/0) lies 3.83 eV above the valence-band top and 1.93 eV below the conduction-band bottom. It takes more than one electron at once, but there the charge +1 lies 0.08 eV higher, so near that a negative U isn't shown. (0/−1) lies 5.03 eV above the valence-band top and 0.73 eV below the conduction-band bottom. (−1/−2) lies 5.29 eV above the valence-band top and 0.46 eV below the conduction-band bottom.", "Counting from the valence-band top, the study from r²SCAN's energies, in the same gap, has (+2/0) at 3.79 eV; (0/−1) at 4.93 eV; (−1/−2) at 5.25 eV.", "At a charge of +2, its 2 nearest Ta (at first 1.98 to 2.20 Å away) move by 0.1 to 0.5 Å outwards, and its nearest Lu (at first 2.26 Å away) moves about 0.15 Å outwards. At a charge of 0, its 2 nearest Ta (at first 1.98 to 2.20 Å away) move about 0.05 Å inwards, and its nearest Lu (at first 2.26 Å away) moves by under 0.05 Å on average. At a charge of −1, with one unpaired electron and 69% of the atoms' spin on two Ta, its 2 nearest Ta (at first 1.98 to 2.20 Å away) move about 0.15 Å inwards, and its nearest Lu (at first 2.26 Å away) moves by under 0.05 Å on average. At a charge of −2, its 2 nearest Ta (at first 1.98 to 2.20 Å away) move about 0.2 Å inwards, and its nearest Lu (at first 2.26 Å away) moves about 0.05 Å inwards.", "In the study in r²SCAN, the last electron at a charge of −2 is bound hardly more deeply, if at all, than one that traps itself in the perfect crystal, which gains 0.53 eV with its self-interaction avoided. So it may belong or pass to the host, and that charge may not be stable. In such a compound of Ta, HSE06's gap may be too wide as well as too narrow, and the levels' depths err with it."]}, "run_times": {"this_property": ["Our DFT code, r²SCAN single point (12 atoms, 72 k-points): 11 s on 4 vCPUs (Intel Xeon).", "Our DFT code, HSE06 single point with band energies (12 atoms, 40 k-points, bands at 5 k-points): 46 s on 16 vCPUs (AMD EPYC).", "Our DFT code, r²SCAN single point with band energies (12 atoms, 126 k-points, bands at 4 k-points): 14 s on 4 vCPUs (Intel Xeon Platinum 8259CL).", "Our DFT code, r²SCAN DFPT Γ-point phonons, permittivity and Born charges with their ground state (12 atoms, 72 k-points, further k-points of its own for the field's response): 4 s on one H100 GPU.", "pydefect, finite-size charge corrections, 17 runs: 2 to 4 s each on 4 vCPUs, summing to 44 s.", "Its runs, timed or not, include those on the perfect crystal, and the semilocal search for the defect's structures."]}}